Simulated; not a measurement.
{"material": "amorphous Ga₀.₉Si₀.₁O₁.₅₅ on SiGe", "family": "amorphous insulators on silicon, germanium and other cubic channels", "design": {"channel": "SiGe", "host": "Ga", "guest": "Si", "share": 0.1, "nitrogen": 0}, "what": "one cell of amorphous Ga₀.₉Si₀.₁O₁.₅₅", "formula": "Ga44O76Si5", "method": "Quenched from the melt with the learned potential PET-MAD, which also gave the vibrations, and relaxed with its cell in r²SCAN (our DFT code). The gap with vibrations is from one snapshot, so its difference from the gap at rest is noisy. A gap is at Γ. It passes over one filled level for every 20 anions, and up to as many empty ones that are spread over fewer than ten atoms. The optical permittivity is from r²SCAN in VASP.", "check_against_measurements": {"summary": "This method failed its check, against internal photoemission from one group on 12 channels and photoemission from seven groups on silicon. Between channels, a change in the insulator's conduction edge over the channel's valence edge was 0.68 eV off (root mean square), where 0.5 was allowed and predicting no change gives 0.70. A change of insulator was 0.69 eV off for electrons, against 0.64, and 0.87 for holes, against 0.92. Without silica, both were about twice as far off as predicting no change. Against internal photoemission, the conduction edges of insulators other than silica lay 0.5 eV too low on silicon, on average, and 0.5 eV too high on germanium. Barriers for holes were 0.7 eV too high on average, and Al₂O₃'s and HfO₂'s on silicon 0.9 to 2.3 eV too high. Nine of the alloy channels weren't compared, SiGe among them. The channel's gap, which the barrier for electrons subtracts, is unchecked, as are the density, the permittivity and the bonds.", "properties": {}}, "caveats": ["By our own rule, a cell is partly crystallised if its cations' strongest Bragg peak is over half a perfect crystal's. Glassy ones have 0.15 to 0.4 of it, and some lie between.", "The hybrid's gaps of these glasses can miss those of real films by about 2 eV either way. Silica's is 9.9 eV against a measured 8.9 (Afanas'ev and Stesmans, 2000)."], "quench_ps": 14.4, "partly_crystallised": false, "density_g_cm3": 4.234, "optical_permittivity_zz": 2.952, "gap_ev": {"r2scan": 2.744, "hse06": 3.899, "dielectric_dependent_pbe0": 5.545, "dielectric_dependent_pbe0_with_vibrations": 5.358}, "cations": {"Ga": {"anions_around": 4.386, "median_bond_angstrom": 1.879}, "Si": {"anions_around": 4.0, "median_bond_angstrom": 1.632}}, "largest_force_left_ev_angstrom": 0.031, "structure_from_learned_potential": {"lattice_angstrom": [[12.035, 0.0, 0.0], [0.0, 12.035, 0.0], [0.0, 0.0, 12.035]], "sites_fractional": [["O", 0.4875, 0.5756, 0.1051], ["O", 0.2672, 0.7422, 0.7067], ["Si", 0.5924, 0.2364, 0.258], ["O", 0.9333, 0.0677, 0.1302], ["Ga", 0.5701, 0.0805, 0.451], ["O", 0.9215, 0.4176, 0.2712], ["O", 0.8435, 0.0777, 0.3139], ["Ga", 0.8103, 0.1526, 0.1687], ["Ga", 0.9602, 0.3813, 0.834], ["O", 0.2989, 0.3367, 0.3965], ["O", 0.4077, 0.761, 0.3133], ["O", 0.9603, 0.7247, 0.0295], ["Ga", 0.9657, 0.4633, 0.5853], ["Ga", 0.5087, 0.8753, 0.3028], ["O", 0.7496, 0.7253, 0.6182], ["Ga", 0.0823, 0.167, 0.8608], ["O", 0.2803, 0.5828, 0.0425], ["Si", 0.3783, 0.5034, 0.0813], ["O", 0.5784, 0.8055, 0.8084], ["Ga", 0.3489, 0.0403, 0.4695], ["O", 0.4386, 0.7392, 0.5465], ["O", 0.826, 0.5221, 0.0636], ["O", 0.8578, 0.8319, 0.2707], ["Ga", 0.3118, 0.4778, 0.3281], ["O", 0.5862, 0.5504, 0.6901], ["O", 0.8066, 0.4067, 0.855], ["Ga", 0.9779, 0.195, 0.6246], ["O", 0.981, 0.3455, 0.6804], ["O", 0.5702, 0.1149, 0.3048], ["O", 0.2046, 0.7982, 0.4508], ["O", 0.9219, 0.0552, 0.5664], ["Ga", 0.2262, 0.226, 0.3094], ["Ga", 0.04, 0.572, 0.3482], ["O", 0.2595, 0.2063, 0.1694], ["O", 0.9749, 0.1202, 0.7614], ["O", 0.3982, 0.6217, 0.8466], ["Ga", 0.4716, 0.8983, 0.8867], ["Ga", 0.3699, 0.2738, 0.1006], ["O", 0.8186, 0.696, 0.8394], ["O", 0.6908, 0.0917, 0.5297], ["Ga", 0.7369, 0.3176, 0.9596], ["O", 0.5581, 0.9938, 0.9647], ["Ga", 0.8895, 0.8187, 0.9194], ["O", 0.0129, 0.6408, 0.2141], ["O", 0.2975, 0.9647, 0.59], ["O", 0.0367, 0.7376, 0.8087], ["Ga", 0.7264, 0.7923, 0.7558], ["O", 0.4965, 0.4023, 0.5565], ["Ga", 0.3092, 0.8042, 0.5751], ["O", 0.7251, 0.2618, 0.2537], ["Ga", 0.5829, 0.4767, 0.3461], ["O", 0.6518, 0.6143, 0.9457], ["Ga", 0.049, 0.8227, 0.4623], ["Ga", 0.8044, 0.5598, 0.9087], ["O", 0.1894, 0.8014, 0.9772], ["O", 0.4713, 0.3838, 0.7734], ["O", 0.0599, 0.9046, 0.1636], ["O", 0.4014, 0.1672, 0.9849], ["O", 0.124, 0.1414, 0.5729], ["O", 0.9646, 0.8313, 0.59], ["O", 0.1066, 0.9393, 0.723], ["Ga", 0.6725, 0.9444, 0.0574], ["Ga", 0.2597, 0.7297, 0.3198], ["O", 0.9773, 0.5319, 0.8568], ["O", 0.4419, 0.1584, 0.5091], ["O", 0.6289, 0.4164, 0.0079], ["Ga", 0.8215, 0.1101, 0.461], ["Ga", 0.5217, 0.3667, 0.9095], ["O", 0.8972, 0.25, 0.4903], ["O", 0.3419, 0.9598, 0.8449], ["O", 0.0051, 0.9249, 0.9218], ["Ga", 0.9706, 0.3248, 0.378], ["Si", 0.478, 0.4694, 0.6717], ["O", 0.1868, 0.5673, 0.7947], ["Ga", 0.2963, 0.0876, 0.9111], ["Ga", 0.8035, 0.3992, 0.179], ["Ga", 0.311, 0.7303, 0.0363], ["O", 0.6697, 0.4696, 0.223], ["O", 0.2033, 0.5833, 0.345], ["O", 0.5228, 0.2444, 0.1407], ["O", 0.8302, 0.2841, 0.0744], ["Si", 0.3052, 0.6184, 0.75], ["O", 0.3593, 0.5361, 0.6567], ["O", 0.609, 0.8908, 0.189], ["Ga", 0.5034, 0.6826, 0.4256], ["Ga", 0.9363, 0.959, 0.253], ["O", 0.6286, 0.5798, 0.448], ["Ga", 0.4326, 0.3036, 0.4692], ["Ga", 0.0922, 0.085, 0.4333], ["O", 0.4478, 0.7822, 0.989], ["O", 0.3387, 0.4252, 0.1873], ["O", 0.7285, 0.6724, 0.1727], ["Ga", 0.5289, 0.6797, 0.8922], ["O", 0.7791, 0.8568, 0.0162], ["O", 0.0444, 0.2969, 0.9182], ["O", 0.1518, 0.0849, 0.976], ["O", 0.2302, 0.7564, 0.1746], ["O", 0.2244, 0.1521, 0.786], ["O", 0.8342, 0.5374, 0.5636], ["O", 0.0749, 0.2155, 0.3454], ["O", 0.2407, 0.0855, 0.3782], ["Ga", 0.1277, 0.8514, 0.8481], ["Ga", 0.715, 0.7944, 0.2607], ["Ga", 0.0436, 0.0023, 0.0473], ["O", 0.6158, 0.2348, 0.9051], ["Ga", 0.1999, 0.0492, 0.6762], ["O", 0.5386, 0.3258, 0.35], ["O", 0.0195, 0.5943, 0.6515], ["O", 0.6143, 0.7866, 0.3757], ["O", 0.6914, 0.0944, 0.0894], ["O", 0.4441, 0.5443, 0.3606], ["O", 0.0333, 0.9549, 0.3843], ["O", 0.9833, 0.6839, 0.4402], ["Ga", 0.8775, 0.6547, 0.1377], ["Ga", 0.689, 0.5848, 0.5868], ["O", 0.0374, 0.4481, 0.4498], ["O", 0.8321, 0.9021, 0.778], ["Ga", 0.5582, 0.1412, 0.0128], ["Ga", 0.9459, 0.9591, 0.6906], ["Ga", 0.9024, 0.6885, 0.5812], ["Ga", 0.6407, 0.5575, 0.0926], ["Si", 0.0593, 0.6103, 0.7828], ["Ga", 0.087, 0.7613, 0.1117], ["O", 0.4705, 0.9627, 0.4218], ["O", 0.3961, 0.3925, 0.9989]]}, "structure_after_r2scan": {"lattice_angstrom": [[11.663, 0.005, -0.009], [0.005, 12.23, -0.078], [-0.009, -0.078, 12.164]], "sites_fractional": [["O", 0.48, 0.5738, 0.1041], ["O", 0.271, 0.7434, 0.7065], ["Si", 0.5934, 0.2398, 0.2601], ["O", 0.9324, 0.0677, 0.1294], ["Ga", 0.5713, 0.0818, 0.4479], ["O", 0.9257, 0.4217, 0.2778], ["O", 0.8471, 0.0818, 0.3142], ["Ga", 0.8115, 0.1556, 0.1699], ["Ga", 0.9629, 0.3872, 0.8315], ["O", 0.2965, 0.3345, 0.3942], ["O", 0.4092, 0.7559, 0.3149], ["O", 0.9591, 0.7247, 0.028], ["Ga", 0.9728, 0.4671, 0.5886], ["Ga", 0.5089, 0.8709, 0.3059], ["O", 0.7474, 0.7225, 0.617], ["Ga", 0.0797, 0.1695, 0.8588], ["O", 0.2701, 0.5795, 0.0379], ["Si", 0.3685, 0.5003, 0.0794], ["O", 0.5761, 0.8058, 0.8081], ["Ga", 0.3467, 0.0388, 0.4705], ["O", 0.4436, 0.7391, 0.5458], ["O", 0.8299, 0.5185, 0.0615], ["O", 0.8619, 0.8376, 0.271], ["Ga", 0.3084, 0.4732, 0.3275], ["O", 0.5895, 0.5439, 0.6933], ["O", 0.8054, 0.4092, 0.8555], ["Ga", 0.9839, 0.2007, 0.6254], ["O", 0.989, 0.3507, 0.6809], ["O", 0.5708, 0.1205, 0.3054], ["O", 0.2038, 0.7923, 0.4499], ["O", 0.9379, 0.0565, 0.5553], ["Ga", 0.2215, 0.2197, 0.3132], ["Ga", 0.0317, 0.5661, 0.3446], ["O", 0.255, 0.2051, 0.1736], ["O", 0.9727, 0.123, 0.7556], ["O", 0.4015, 0.6222, 0.8465], ["Ga", 0.4676, 0.895, 0.8906], ["Ga", 0.3652, 0.2752, 0.1042], ["O", 0.8164, 0.6977, 0.837], ["O", 0.6941, 0.0879, 0.5293], ["Ga", 0.7379, 0.3223, 0.9608], ["O", 0.5519, 0.9947, 0.9672], ["Ga", 0.8909, 0.818, 0.9169], ["O", 0.0119, 0.6401, 0.2142], ["O", 0.3001, 0.962, 0.5901], ["O", 0.0385, 0.743, 0.8103], ["Ga", 0.7267, 0.7933, 0.7514], ["O", 0.4956, 0.3981, 0.5599], ["Ga", 0.3096, 0.8028, 0.5738], ["O", 0.7305, 0.265, 0.2562], ["Ga", 0.5849, 0.4762, 0.3463], ["O", 0.6545, 0.6128, 0.9496], ["Ga", 0.0433, 0.8202, 0.4529], ["Ga", 0.8058, 0.5622, 0.9067], ["O", 0.1924, 0.7992, 0.9783], ["O", 0.4659, 0.3835, 0.7745], ["O", 0.0641, 0.9077, 0.159], ["O", 0.3985, 0.168, 0.9892], ["O", 0.1345, 0.1456, 0.5766], ["O", 0.9639, 0.8319, 0.5836], ["O", 0.1083, 0.9412, 0.7243], ["Ga", 0.6691, 0.9458, 0.0607], ["Ga", 0.2574, 0.7223, 0.3194], ["O", 0.9753, 0.5372, 0.854], ["O", 0.4406, 0.1585, 0.5073], ["O", 0.6245, 0.418, 0.0073], ["Ga", 0.8252, 0.1131, 0.4597], ["Ga", 0.5158, 0.3643, 0.9095], ["O", 0.8937, 0.2532, 0.4974], ["O", 0.3296, 0.9531, 0.8528], ["O", 0.0076, 0.9243, 0.9216], ["Ga", 0.969, 0.3272, 0.3856], ["Si", 0.4772, 0.4659, 0.6736], ["O", 0.1878, 0.5714, 0.7956], ["Ga", 0.2945, 0.0864, 0.9143], ["Ga", 0.809, 0.4013, 0.178], ["Ga", 0.313, 0.7227, 0.0381], ["O", 0.6709, 0.47, 0.2219], ["O", 0.1991, 0.5795, 0.3432], ["O", 0.5225, 0.2489, 0.1442], ["O", 0.8311, 0.2857, 0.0759], ["Si", 0.308, 0.6213, 0.7491], ["O", 0.359, 0.5373, 0.6564], ["O", 0.6078, 0.8896, 0.1902], ["Ga", 0.5068, 0.6812, 0.4244], ["Ga", 0.9404, 0.963, 0.2518], ["O", 0.6316, 0.578, 0.4483], ["Ga", 0.4316, 0.302, 0.47], ["Ga", 0.0843, 0.0822, 0.4427], ["O", 0.4509, 0.7803, 0.9909], ["O", 0.3303, 0.4247, 0.1854], ["O", 0.7276, 0.6714, 0.1702], ["Ga", 0.534, 0.6823, 0.8928], ["O", 0.7742, 0.8593, 0.0084], ["O", 0.0438, 0.2996, 0.9143], ["O", 0.1469, 0.092, 0.9763], ["O", 0.232, 0.7513, 0.1754], ["O", 0.2282, 0.1502, 0.7887], ["O", 0.836, 0.535, 0.5643], ["O", 0.0676, 0.2121, 0.354], ["O", 0.2365, 0.0829, 0.3797], ["Ga", 0.137, 0.8547, 0.8485], ["Ga", 0.7183, 0.7931, 0.2569], ["Ga", 0.0432, 0.003, 0.0453], ["O", 0.6149, 0.2362, 0.9087], ["Ga", 0.2039, 0.0495, 0.678], ["O", 0.5408, 0.3278, 0.3533], ["O", 0.0219, 0.6004, 0.6522], ["O", 0.6198, 0.7839, 0.3745], ["O", 0.6891, 0.0941, 0.0931], ["O", 0.4426, 0.5428, 0.3595], ["O", 0.0385, 0.9518, 0.3803], ["O", 0.978, 0.6805, 0.4371], ["Ga", 0.8795, 0.6491, 0.1332], ["Ga", 0.6885, 0.5818, 0.588], ["O", 0.0408, 0.4483, 0.4534], ["O", 0.8333, 0.9029, 0.7709], ["Ga", 0.5581, 0.1424, 0.0139], ["Ga", 0.9485, 0.9573, 0.683], ["Ga", 0.9028, 0.6885, 0.5775], ["Ga", 0.6377, 0.555, 0.0931], ["Si", 0.0588, 0.6172, 0.7829], ["Ga", 0.0884, 0.7657, 0.108], ["O", 0.4716, 0.9641, 0.4184], ["O", 0.3873, 0.3894, 0.9992]]}, "run_times": ["r²SCAN and HSE06 on the channel's crystal in our DFT code (8 atoms): 40 s on 16 vCPUs (AMD EPYC).", "melt, quench and vibrations of the glass with PET-MAD, 6 runs (125 atoms): 2,671 to 3,158 s each on 4 vCPUs (AMD EPYC).", "r²SCAN relaxation of the glass in our DFT code, 6 runs (125 atoms): 157 to 601 s each on 16 vCPUs (AMD EPYC, Intel Xeon).", "levels of the glass in our DFT code, once with HSE06 and twice with dielectric-dependent PBE0, 6 runs (125 atoms): 372 to 672 s each on 16 vCPUs (AMD EPYC).", "melt and quench of the insulator on the channel with PET-MAD, 10 runs (247 atoms): 687 to 1,580 s each on 16 vCPUs (AMD EPYC, Intel Xeon).", "r²SCAN relaxation of the stack in our DFT code, 10 runs (247 atoms): 205 to 634 s each on 16 vCPUs (AMD EPYC, Intel Xeon)."]}